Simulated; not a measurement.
{"formula": "SnP4O11", "space_group": "Cmce", "property": "Bader charges", "method": {"name": "r²SCAN, with Bader's analysis of the density", "program": "our DFT code", "known_error": "In our tests on over 100 crystals, our DFT code's and VASP's mean charges of an element differed by 0.01 e in the median, and by about 0.3 e at most, in perchlorates, where our DFT code's match a calculation with all the electrons."}, "notes": ["Sites are numbered by element in the order of the structure's list, and are given only where an element's atoms differ by 0.05 e or more.", "A Bader charge is not an oxidation state: in a salt it's usually smaller, and in an alloy it also counts how the atoms share the space.", "Our own script averages the atoms' charges, and gives any maximum of the density on a bond between two like atoms of a non-metal or metalloid to those atoms.", "The values leave out spin–orbit coupling.", "The remaining notes are on the crystal's structure and ground state.", "The gap in r²SCAN is typically 20 to 30% too narrow, by our tests."], "structure": {"cell": {"a": 13.176, "b": 12.466, "c": 12.105}, "sites": [["Sn", "8f", 0, 0.2175, 0.0155], ["P", "8d", 0.2041, 0, 0], ["P", "8f", 0, 0.06, 0.2707], ["P", "16g", 0.1641, 0.0838, 0.6718], ["O", "8e", 0.25, 0.3689, 0.25], ["O", "8f", 0, 0.0886, 0.388], ["O", "8f", 0, 0.1389, 0.1794], ["O", "16g", 0.095, 0.0216, 0.7556], ["O", "16g", 0.1158, 0.1704, 0.6101], ["O", "16g", 0.1524, 0.1047, 0.9952], ["O", "16g", 0.2157, 0.0074, 0.3967]], "relaxed_in": "r²SCAN", "starting_structure": "a calculated one from the Alexandria database"}, "values": {"mean_charges_e": {"Sn": 1.68, "P": 3.86, "O": -1.56}, "charges_of_unlike_sites_e": {"O1": -1.59, "O2": -1.53, "O3": -1.53, "O4": -1.59, "O5": -1.52, "O6": -1.54, "O7": -1.59}, "mean_basin_volumes_Å3": {"Sn": 23.2, "P": 3.0, "O": 17.1}}, "ground_state": {"method": "r²SCAN", "program": "our DFT code", "energy_above_hull_meV_per_atom": 25, "magnetic_order": "none"}, "notes_on_the_results": {"notes": ["The basins leave out 10% of the cell, where the density is under 0.001 electrons per bohr³."]}, "run_times": {"this_property": ["Our DFT code, r²SCAN single point with Bader charges (64 atoms, 36 k-points): 74 s on 16 vCPUs (Intel Xeon)."]}}